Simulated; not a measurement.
{"material": "amorphous Si₅₀K₃₀B₁₃Na₇ oxide", "nominal_atomic_percent": {"B": 5.46, "K": 12.61, "Na": 2.94, "O": 57.98, "Si": 21.01}, "how_its_cells_were_made": "The learned potential PET-MAD-S 1.6 cooled 6 melts of about 100 atoms (starting temperature 3600 to 4400 K) at 99 to 120 K/ps, with its pressure corrected to DFT's, to 45% of their starting temperature, and then to 300 K in a few ps. VASP, in r²SCAN+rVV10 without spin, then relaxed each glass's atoms and volume at 0 K. Springs kept the hot anions from pairing. So fast a quench leaves more disorder than a real glass has, and the composition may really crystallise or unmix.", "cell": "Number 6 of 6. One cell's values scatter about the glass's.", "atoms_in_the_cell": {"B": 5, "K": 12, "Na": 3, "O": 57, "Si": 21}, "structure": {"method": "A learned potential's quench, last relaxed in r²SCAN+rVV10 by our DFT code.", "cubic_cell_side_angstrom": 11.478, "positions_angstrom": {"B": [[4.33, 7.66, 3.81], [3.99, 7.4, 1.27], [3.44, 9.86, 4.82], [4.91, 0.43, 4.93], [11.44, 1.25, 8.57]], "K": [[0.09, 3.83, 6.58], [9.52, 6.44, 11.06], [5.9, 9.18, 6.98], [7.09, 6.54, 8.38], [9.46, 11.01, 6.61], [6.15, 1.16, 0.11], [4.59, 4.32, 3.55], [11.13, 1.3, 1.73], [9.85, 7.32, 6.64], [0.79, 0.45, 4.92], [0.4, 9.51, 9.18], [4.38, 5.11, 10.11]], "Na": [[5.67, 9.78, 2.7], [9.55, 4.55, 3.13], [6.6, 4.31, 0.36]], "O": [[3.27, 6.8, 4.21], [5.15, 1.64, 4.26], [7.58, 4.07, 7.39], [4.43, 8.98, 4.56], [0.79, 1.93, 9.49], [8.34, 9.08, 8.32], [2.56, 1.33, 0.88], [9.57, 8.29, 1.79], [7.94, 9.51, 3.49], [1.73, 4.76, 4.55], [7.47, 0.64, 3.26], [2.13, 9.58, 4.96], [3.76, 11.23, 4.98], [2.42, 8.41, 7.25], [1.87, 10.75, 2.4], [10.45, 0.41, 9.22], [2.39, 3.52, 2.32], [4.16, 8.09, 2.41], [4.58, 3.25, 0.9], [0.94, 7.23, 5.39], [5.59, 6.96, 3.9], [4.74, 7.68, 0.16], [8.9, 10.83, 1.48], [0.77, 4.56, 9.25], [2.4, 10.17, 0.17], [3.06, 6.37, 1.13], [4.56, 11.22, 1.59], [6.44, 3.33, 9.73], [9.05, 1.76, 11.06], [0.77, 6.34, 11.23], [9.32, 9.19, 10.82], [11.3, 10.09, 0.77], [9.94, 11.33, 3.92], [7.6, 2.46, 5.27], [11.12, 6.96, 8.93], [9.39, 4.51, 5.46], [4.67, 7.13, 8.09], [6.84, 4.91, 4.92], [9.0, 4.02, 9.72], [2.22, 3.52, 11.13], [11.07, 3.41, 11.31], [2.74, 5.86, 6.69], [11.4, 3.24, 3.35], [6.97, 8.24, 1.48], [8.77, 4.04, 0.97], [6.7, 8.99, 10.46], [0.05, 1.31, 7.28], [0.02, 9.47, 6.57], [6.92, 6.37, 11.02], [8.35, 1.83, 8.48], [8.12, 6.79, 3.46], [7.35, 7.34, 5.96], [7.95, 11.19, 9.94], [2.34, 6.64, 9.19], [0.74, 5.58, 2.26], [6.15, 0.05, 5.48], [1.22, 8.12, 1.66]], "Si": [[3.04, 2.91, 0.95], [1.12, 4.21, 3.11], [6.77, 1.32, 4.55], [0.83, 6.18, 9.58], [9.42, 3.37, 11.19], [2.18, 6.18, 5.19], [1.31, 9.67, 1.29], [7.73, 3.33, 8.84], [8.14, 8.14, 2.59], [1.28, 8.7, 6.08], [8.66, 10.97, 3.12], [3.14, 7.04, 7.8], [1.45, 6.57, 1.2], [6.95, 6.56, 4.68], [9.76, 9.61, 0.84], [8.98, 0.91, 9.67], [6.36, 7.76, 0.01], [0.85, 3.32, 10.29], [7.95, 4.03, 5.78], [3.05, 11.31, 1.27], [8.07, 9.56, 9.78]]}}, "density": {"method": "The volume that VASP's r²SCAN+rVV10 gave after the learned potential's quench.", "known_error": "It was 4% from the measured density (root mean square) in 45 oxide glasses and dense films.", "g_per_cm3": 2.3}, "thermal_conductivity": {"method": "Calculated by the harmonic theory of Allen and Feldman, in r²SCAN+rVV10 without spin, by our plane-wave PAW DFT code. That relaxed the cell's atoms again at its volume, to 0.003 eV/Å, and found its force constants by perturbation theory, at 500 eV and Γ. They were interpolated to 4×4×4 wavevectors, with the long-ranged forces of the Born charges. A mode's diffusivity sums its couplings to the others by the heat flux, and we gave that sum's delta function a Gaussian's standard deviation of 1.3 meV, which is four spacings of the lower half of the modes. The modes have Bose–Einstein statistics, and the structure is frozen at every temperature. Anharmonicity, the long free paths of sound waves, any electrons' heat and a film's interfaces are left out.", "known_error": "It usually reads low, and it failed its check on films. For about 55 bulk oxide glasses at room temperature, it gave a median 0.8 of the measured value, and 0.65 to 1.1 for eight in ten. About a quarter of those were measured as diffusivities, which we multiplied by our own heat capacities. For 19 oxide and nitride films the median was 0.8 too, but that range was 0.5 to 1.6, and it predicted the changes between one laboratory's films no better than assuming none. In–Zn and In–Ga–Zn oxides read 0.45 to 0.75, and no oxide of Hf or Zr could be checked. Other temperatures are nearly unchecked, and the cold values can be much lower still, as Si₃N₄'s was at 100 K.", "at_300_k_w_per_m_k": 0.599, "along_x_y_and_z_at_300_k_w_per_m_k": [0.541, 0.678, 0.577], "by_temperature_w_per_m_k": {"100 K": 0.34, "150 K": 0.44, "200 K": 0.51, "250 K": 0.56, "300 K": 0.599, "400 K": 0.652, "500 K": 0.687, "600 K": 0.709}}, "dielectric_response": {"method": "Perturbation theory in r²SCAN+rVV10 by our DFT code, on a shifted 2×2×2 mesh, with the ions' part from the harmonic modes at Γ. One soft mode can dominate that part in a cell.", "known_error": "These weren't themselves checked against measurements. In 356 oxide cells both constants were a median 2% above those of a method in VASP, whose static constant erred by about 25% against measured oxides. That one was 1.6 to 1.8 times too high for five of nine films with much La or Zr, and only 0.4 to 0.6 of the four highest measured constants, those of Nb₂O₅, SrTa₂O₆, LaLuO₃ and a bismuth borate.", "electronic_dielectric_constant": 2.2, "static_dielectric_constant": 4.98, "mean_born_charges_e": {"B": 2.16, "K": 1.16, "Na": 1.04, "O": -1.58, "Si": 2.97}}, "run_times": ["r²SCAN+rVV10 relaxation, perturbation theory with a field and Allen–Feldman sums in our DFT code (98 atoms): 442 s on 16 vCPUs (AMD EPYC)."]}